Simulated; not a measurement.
{"formula": "AgTaF6", "space_group": "P4_2/mcm", "property": "shifts of the vibrations at Γ with pressure", "method": {"name": "harmonic modes at Γ, from force constants by perturbation theory in r²SCAN, in cells with 2% less and more volume, with the shape and atoms relaxed", "program": "The DFT code, with our own scripts for the modes and their slopes", "known_error": "In our tests on 14 insulators without moments, half of 62 measured slopes, all under 10 cm⁻¹ per GPa, were met within 0.4, and nine in ten within 1.1."}, "notes": ["A Grüneisen parameter is −d ln ν/d ln V, and a slope is that times the frequency over the bulk modulus, both at zero pressure and 0 K.", "A line whose frequency is imaginary or zero is given no shift.", "Under 50 cm⁻¹ neither a Grüneisen parameter nor a slope counts as a value, since a small error in the forces can change them much.", "In our tests, two codes' Grüneisen parameters differed by up to 0.15 for lines above 170 cm⁻¹, and mostly by up to 0.4 for those from 90 to 150, and none under 90 was compared. For a line near 90 cm⁻¹ that pressure softens fast, they were −5.9 and −4.4.", "Polar modes are taken at their transverse frequencies.", "A negative frequency is an imaginary one.", "The values leave out spin–orbit coupling.", "The remaining notes are on the crystal's structure and ground state.", "r²SCAN puts Cu's and Ag's filled d levels too high, so such a compound's gap is typically 1 to 2 eV too narrow, and can close.", "With spin–orbit coupling a gap in r²SCAN is usually too narrow, so it needn't be nearer the real one than the gap without."], "caution": "Some of these results are doubtful; see the notes after them.", "values": {"highest_mode_slope_cm-1_per_GPa": null, "highest_mode_gruneisen_parameter": null, "least_gruneisen_parameter_of_modes_from_50_cm-1": null, "modes": [{"frequency_cm-1": -32, "symmetry": "A2g", "allowed_in": "neither Raman nor infrared", "gruneisen_parameter": null, "slope_cm-1_per_GPa": null, "kinetic_energy_and_motion": "F 100%; turns TaF₆ groups"}, {"frequency_cm-1": 31, "symmetry": "Eu", "allowed_in": "infrared", "gruneisen_parameter": null, "slope_cm-1_per_GPa": null, "kinetic_energy_and_motion": "Ta 46%, F 35%, Ag 19%; shifts TaF₆ groups"}, {"frequency_cm-1": 51, "symmetry": "A2u", "allowed_in": "infrared", "gruneisen_parameter": null, "slope_cm-1_per_GPa": null, "kinetic_energy_and_motion": "Ag 69%, F 22%"}, {"frequency_cm-1": 52, "symmetry": "Eg", "allowed_in": "Raman", "gruneisen_parameter": null, "slope_cm-1_per_GPa": null, "kinetic_energy_and_motion": "F 97%; turns TaF₆ groups"}, {"frequency_cm-1": 63, "symmetry": "B1g", "allowed_in": "Raman", "gruneisen_parameter": null, "slope_cm-1_per_GPa": null, "kinetic_energy_and_motion": "F 100%; turns TaF₆ groups"}, {"frequency_cm-1": 78, "symmetry": "B2g", "allowed_in": "Raman", "gruneisen_parameter": null, "slope_cm-1_per_GPa": null, "kinetic_energy_and_motion": "Ag 100%"}, {"frequency_cm-1": 79, "symmetry": "Eg", "allowed_in": "Raman", "gruneisen_parameter": null, "slope_cm-1_per_GPa": null, "kinetic_energy_and_motion": "Ag 88%"}, {"frequency_cm-1": 79, "symmetry": "B1u", "allowed_in": "neither Raman nor infrared", "gruneisen_parameter": null, "slope_cm-1_per_GPa": null, "kinetic_energy_and_motion": "Ta 66%, F 34%; shifts TaF₆ groups"}, {"frequency_cm-1": 111, "symmetry": "Eu", "allowed_in": "infrared", "gruneisen_parameter": null, "slope_cm-1_per_GPa": null, "kinetic_energy_and_motion": "Ag 50%, F 28%, Ta 21%"}, {"frequency_cm-1": 114, "symmetry": "B2u", "allowed_in": "neither Raman nor infrared", "gruneisen_parameter": null, "slope_cm-1_per_GPa": null, "kinetic_energy_and_motion": "F 100%; bends TaF₆ groups"}, {"frequency_cm-1": 140, "symmetry": "Eg", "allowed_in": "Raman", "gruneisen_parameter": null, "slope_cm-1_per_GPa": null, "kinetic_energy_and_motion": "F 91%; turns TaF₆ groups"}, {"frequency_cm-1": 141, "symmetry": "A2u", "allowed_in": "infrared", "gruneisen_parameter": null, "slope_cm-1_per_GPa": null, "kinetic_energy_and_motion": "F 96%; bends TaF₆ groups"}, {"frequency_cm-1": 153, "symmetry": "A1u", "allowed_in": "neither Raman nor infrared", "gruneisen_parameter": null, "slope_cm-1_per_GPa": null, "kinetic_energy_and_motion": "F 100%; bends TaF₆ groups"}, {"frequency_cm-1": 171, "symmetry": "Eu", "allowed_in": "infrared", "gruneisen_parameter": null, "slope_cm-1_per_GPa": null, "kinetic_energy_and_motion": "F 85%; bends TaF₆ groups"}, {"frequency_cm-1": 176, "symmetry": "B1u", "allowed_in": "neither Raman nor infrared", "gruneisen_parameter": null, "slope_cm-1_per_GPa": null, "kinetic_energy_and_motion": "F 97%; bends TaF₆ groups"}, {"frequency_cm-1": 194, "symmetry": "A2u", "allowed_in": "infrared", "gruneisen_parameter": null, "slope_cm-1_per_GPa": null, "kinetic_energy_and_motion": "F 67%, Ta 30%; bends TaF₆ groups"}, {"frequency_cm-1": 194, "symmetry": "Eu", "allowed_in": "infrared", "gruneisen_parameter": null, "slope_cm-1_per_GPa": null, "kinetic_energy_and_motion": "F 67%, Ta 30%; bends TaF₆ groups"}, {"frequency_cm-1": 216, "symmetry": "Eu", "allowed_in": "infrared", "gruneisen_parameter": null, "slope_cm-1_per_GPa": null, "kinetic_energy_and_motion": "F 87%; bends TaF₆ groups"}, {"frequency_cm-1": 253, "symmetry": "B1u", "allowed_in": "neither Raman nor infrared", "gruneisen_parameter": null, "slope_cm-1_per_GPa": null, "kinetic_energy_and_motion": "F 86%; bends TaF₆ groups"}, {"frequency_cm-1": 256, "symmetry": "Eg", "allowed_in": "Raman", "gruneisen_parameter": null, "slope_cm-1_per_GPa": null, "kinetic_energy_and_motion": "F 100%; bends TaF₆ groups"}, {"frequency_cm-1": 262, "symmetry": "B2g", "allowed_in": "Raman", "gruneisen_parameter": null, "slope_cm-1_per_GPa": null, "kinetic_energy_and_motion": "F 100%; bends TaF₆ groups"}, {"frequency_cm-1": 274, "symmetry": "A2g", "allowed_in": "neither Raman nor infrared", "gruneisen_parameter": null, "slope_cm-1_per_GPa": null, "kinetic_energy_and_motion": "F 100%; bends TaF₆ groups"}, {"frequency_cm-1": 283, "symmetry": "B1g", "allowed_in": "Raman", "gruneisen_parameter": null, "slope_cm-1_per_GPa": null, "kinetic_energy_and_motion": "F 100%; bends TaF₆ groups"}, {"frequency_cm-1": 302, "symmetry": "A1g", "allowed_in": "Raman", "gruneisen_parameter": null, "slope_cm-1_per_GPa": null, "kinetic_energy_and_motion": "F 100%; bends TaF₆ groups"}, {"frequency_cm-1": 540, "symmetry": "A2u", "allowed_in": "infrared", "gruneisen_parameter": null, "slope_cm-1_per_GPa": null, "kinetic_energy_and_motion": "F 86%; stretches Ta–F antisymmetrically"}, {"frequency_cm-1": 548, "symmetry": "Eu", "allowed_in": "infrared", "gruneisen_parameter": null, "slope_cm-1_per_GPa": null, "kinetic_energy_and_motion": "F 85%, Ta 15%; stretches Ta–F antisymmetrically"}, {"frequency_cm-1": 564, "symmetry": "Eu", "allowed_in": "infrared", "gruneisen_parameter": null, "slope_cm-1_per_GPa": null, "kinetic_energy_and_motion": "F 85%, Ta 15%; stretches Ta–F antisymmetrically"}, {"frequency_cm-1": 568, "symmetry": "B2g", "allowed_in": "Raman", "gruneisen_parameter": null, "slope_cm-1_per_GPa": null, "kinetic_energy_and_motion": "F 100%; stretches Ta–F antisymmetrically"}, {"frequency_cm-1": 568, "symmetry": "A1g", "allowed_in": "Raman", "gruneisen_parameter": null, "slope_cm-1_per_GPa": null, "kinetic_energy_and_motion": "F 100%; stretches Ta–F antisymmetrically"}, {"frequency_cm-1": 579, "symmetry": "Eg", "allowed_in": "Raman", "gruneisen_parameter": null, "slope_cm-1_per_GPa": null, "kinetic_energy_and_motion": "F 100%; stretches Ta–F antisymmetrically"}, {"frequency_cm-1": 639, "symmetry": "B1u", "allowed_in": "neither Raman nor infrared", "gruneisen_parameter": null, "slope_cm-1_per_GPa": null, "kinetic_energy_and_motion": "F 83%, Ta 17%; stretches Ta–F antisymmetrically"}, {"frequency_cm-1": 687, "symmetry": "B2g", "allowed_in": "Raman", "gruneisen_parameter": null, "slope_cm-1_per_GPa": null, "kinetic_energy_and_motion": "F 100%; stretches Ta–F symmetrically"}, {"frequency_cm-1": 691, "symmetry": "A1g", "allowed_in": "Raman", "gruneisen_parameter": null, "slope_cm-1_per_GPa": null, "kinetic_energy_and_motion": "F 100%; stretches Ta–F symmetrically"}], "bulk_modulus_GPa": 41, "percent_change_of_axes_for_1_percent_of_volume": {"a": 0.29, "c": 0.42}}, "structure": {"cell": {"a": 5.009, "c": 9.374}, "sites": [["Ag", "2b", 0, 0, 0.25], ["Ta", "2c", 0.5, 0.5, 0], ["F", "4i", 0.2303, 0.2303, 0], ["F", "8o", 0.308, 0.308, 0.3574]], "relaxed_in": "r²SCAN", "starting_structure": "a measured one from the Crystallography Open Database"}, "ground_state": {"method": "r²SCAN", "program": "dft", "energy_above_hull_meV_per_atom": 0, "magnetic_order": "none"}, "notes_on_the_results": {"notes": ["An imaginary frequency means that in r²SCAN the crystal would distort along that vibration. Moving the atoms along the vibration at 32i cm⁻¹ would lower the space group to P4_2/m.", "No shift counts as a value, since the structure is unstable as calculated.", "Its harmonic spectrum, by frozen waves, has a mode of 41i cm⁻¹ at M, so the crystal may distort at 0 K, and all of this is for the undistorted structure."]}, "run_times": {"this_property": ["r²SCAN relaxation in a fixed cell, 5 runs (16 atoms, 192 k-points): from 6 s (1 step) to 13 s (3 steps) on 16 vCPUs (AMD EPYC), summing to 47 s.", "r²SCAN DFPT Γ-point phonons with their ground state, 3 runs (16 atoms, 75 k-points): 18 to 35 s each on 16 vCPUs (AMD EPYC), summing to 81 s.", "Together these used 34 vCPU-minutes."]}}